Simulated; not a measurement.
{"formula": "Y2Be2FeSi2O10", "space_group": "P2_1/c", "property": "lattice thermal conductivity", "of": {"temperature_K": 600}, "method": {"name": "the phonons' Boltzmann equation with three-phonon, four-phonon and isotope scattering but none by spins, and wave-like tunnelling between branches, on forces from r²SCAN+U", "program": "The DFT code, phono3py 4.13 and FourPhonon 1.3, with our own scripts for the force constants", "known_error": "In our test of r²SCAN near 300 K on 44 crystals that are bonded in three dimensions, it lay typically 13% above single crystals' measured values and 50% above polycrystals', and one in ten was off by a factor of 2. None of those was a metal or a magnet, or held hydrogen."}, "notes": ["The crystal is taken as perfectly ordered, and any mixing of its elements on one kind of site, as in a solid solution, would usually lower the conductivity, and greatly if their masses differ widely.", "The conductivity is a mean over directions, for the perfect lattice as it is at 0 K, whether or not that survives to this temperature.", "The force constants were fitted to the forces in 70 randomly displaced supercells, with Born charges found by perturbation theory with PBEsol+U, on the crystal as relaxed in that, with a U of 3.5 eV on Fe.", "The forces are those of the antiferromagnetic state that was calculated, at 0 K. Heat that the spins carry is left out, and so is their scattering of phonons. That scattering would lower the lattice's part, above all where the spins are disordered. In our test at 300 K, MnF₂, MnO and MnTe, and NiO and Fe₂O₃ with a U, came out at 0.7 to 1.4 times their measured conductivities, but Cr₂O₃ at 3.4 times.", "The strongest bonds set the cubic forces' share, which says little of a loosely held atom.", "The carriers' medians are weighted by the heat that each mode carries, and that of the free path needn't be the product of the other two. These medians follow whichever modes still carry the heat, so more scattering can raise them.", "Branches are counted from the lowest at each wavevector.", "The phonons' mesh has 135 wavevectors, and a listed mode's share of the heat is that of all its equivalent wavevectors together. The modes nearest Γ also stand for the longer waves that the mesh misses, so their shares, and those of the lowest frequencies, depend on the mesh.", "Tunnelling between branches is in the conductivity, and is left out of the shares of the heat and of the medians.", "The heat capacity and the diffusivity too are the vibrations' alone.", "Wavevectors q are in the reciprocal axes of the conventional cell.", "The remaining notes are on the crystal's structure and ground state.", "In our tests on oxides, the gap in r²SCAN with a U missed measured ones by 0.5 eV on average, and was about as often too wide as too narrow.", "r²SCAN+U can choose the wrong magnetic order, or give one to a crystal that really has none."], "caution": "The crystal's structure or ground state is in some doubt; see the notes after the results.", "values": {"conductivity_W_per_m_K": 3.5, "conductivity_by_axis_W_per_m_K": {"a": 3.5, "b": 3.4, "c": 3.7}, "principal_conductivities_W_per_m_K": [3.3, 3.4, 3.8], "isotopically_pure_conductivity_W_per_m_K": 3.5, "conductivity_in_100_nm_grains_W_per_m_K": 3.0, "conductivity_by_axis_within_one_100_nm_grain_W_per_m_K": {"a": 2.8, "b": 2.9, "c": 3.3}, "frequency_below_which_heat_is_carried_in_100_nm_grains_cm-1": {"50%": 92, "90%": 458}, "percent_of_heat_by_the_lowest_three_branches_in_100_nm_grains": 58, "lattice_thermal_diffusivity_mm2_per_s": 1.0, "isochoric_heat_capacity_MJ_per_m3_K": 3.48, "heat_carriers": {"median_free_path_nm": 17, "median_speed_km_per_s": 4.0, "median_lifetime_ps": 3.9, "percent_of_heat_capacity_that_carries_half_the_heat": 0.5}, "frequency_below_which_heat_is_carried_cm-1": {"50%": 78, "90%": 399}, "percent_of_heat_by_frequency_cm-1": {"0 to 100": 62, "100 to 200": 21, "200 to 300": 5, "300 to 400": 3, "400 to 500": 3, "500 to 600": 2, "600 to 700": 0, "700 to 800": 1, "over 800": 4}, "percent_of_heat_by_branch": {"1": 22, "2": 29, "3": 15, "4": 3, "5": 3, "6": 4, "7 to 102": 25}, "modes_that_carry_the_most_heat": [{"branch": 3, "at": "q = (1/9, 0, 0)", "equivalent_wavevectors": 2, "frequency_cm-1": 63, "speed_km_per_s": 8.0, "lifetime_ps": 10, "percent_of_heat": 6.1}, {"branch": 1, "at": "q = (1/9, 1/5, 0)", "equivalent_wavevectors": 4, "frequency_cm-1": 53, "speed_km_per_s": 4.2, "lifetime_ps": 12, "percent_of_heat": 4.2}, {"branch": 2, "at": "q = (0, 1/5, 0)", "equivalent_wavevectors": 2, "frequency_cm-1": 42, "speed_km_per_s": 4.6, "lifetime_ps": 14, "percent_of_heat": 3.5}, {"branch": 3, "at": "q = (0, 1/5, 0)", "equivalent_wavevectors": 2, "frequency_cm-1": 66, "speed_km_per_s": 7.1, "lifetime_ps": 5.9, "percent_of_heat": 3.5}, {"branch": 2, "at": "q = (1/9, 0, 0)", "equivalent_wavevectors": 2, "frequency_cm-1": 36, "speed_km_per_s": 4.5, "lifetime_ps": 17, "percent_of_heat": 3.2}, {"branch": 2, "at": "q = (1/9, 1/5, 0)", "equivalent_wavevectors": 4, "frequency_cm-1": 54, "speed_km_per_s": 4.4, "lifetime_ps": 8.4, "percent_of_heat": 3.1}, {"branch": 1, "at": "q = (0, 0, 1/3)", "equivalent_wavevectors": 2, "frequency_cm-1": 50, "speed_km_per_s": 4.3, "lifetime_ps": 10.0, "percent_of_heat": 2.9}, {"branch": 3, "at": "q = (1/9, 1/5, 0)", "equivalent_wavevectors": 4, "frequency_cm-1": 88, "speed_km_per_s": 6.8, "lifetime_ps": 2.8, "percent_of_heat": 2.5}], "heat_capacity_weighted_anharmonic_linewidth_percent_of_frequency": 3.2, "cubic_forces_at_classical_thermal_displacements_percent_of_harmonic": 18, "four_phonon_percent_of_heat_carrying_phonons_scattering": 10, "tunnelling_percent_of_conductivity": 26}, "structure": {"cell": {"a": 4.747, "b": 7.499, "c": 9.944, "beta": 90.61}, "sites": [["Y", "4e", 0.0011, 0.1071, 0.6714], ["Be", "4e", 0.4648, 0.5867, 0.3346], ["Fe", "2a", 0, 0, 0], ["Si", "4e", 0.4814, 0.2201, 0.4222], ["O", "4e", 0.2013, 0.0874, 0.1674], ["O", "4e", 0.2389, 0.0851, 0.4706], ["O", "4e", 0.3079, 0.6521, 0.1954], ["O", "4e", 0.3143, 0.1073, 0.8579], ["O", "4e", 0.324, 0.7133, 0.4506]], "relaxed_in": "r²SCAN+U (U = 2.5 eV on Fe)", "starting_structure": "a calculated one from the Materials Project"}, "ground_state": {"method": "r²SCAN+U", "program": "dft", "energy_above_hull_meV_per_atom": 0, "magnetic_order": "antiferromagnetic", "kind_of_order_is_decided_in_this_method": false}, "notes_on_the_results": {"notes": ["The direction of the lowest principal value lies 32° from a.", "The conductivity would be 8% higher without four-phonon scattering, and unchanged in the relaxation-time approximation.", "Our own correction for the longest sound waves, which phono3py's mesh samples poorly, gives 14% of the conductivity.", "The grains' walls are taken to scatter every phonon. The conductivity in grains includes 0.92 W/(m K) of tunnelling, which was calculated again with the walls' scattering added to the modes' widths. The values by axis within one grain include tunnelling.", "Tunnelling isn't calculated again for the mean values without four-phonon scattering and with one isotope of each element, but is held at 0.92 W/(m K).", "By the fitted force constants, the lowest optical mode at Γ is 101 cm⁻¹, with 72% of its kinetic energy on Y and 16% on O; and the lowest mode of the waves that double the cell, at q = (0, 0, 1/2), is 71 cm⁻¹, with 51% of its kinetic energy on Y, 27% on O and 10% on Fe. A mode can be low because its atoms are heavy, so these shares needn't show which atom is held most loosely.", "A separate calculation of its harmonic spectrum, by frozen waves, found no imaginary mode at its own wavevectors.", "The remaining notes are on the crystal's structure and ground state.", "The magnetic order is undecided, since the lowest states are too close to rank with confidence.", "The gap depends on the order: in r²SCAN+U and on the same k-points, another state, with a net moment of 4.0 μB per formula unit, has a gap that is 0.09 eV narrower."]}, "run_times": {"this_property": ["Drawing of randomly displaced supercells: 6 s on 4 vCPUs (AMD EPYC).", "r²SCAN+U single point, 74 runs (spin-polarised): from 24 s (102 atoms, 3 k-points) to 2.2 min (170 atoms, 6 k-points) on 16 vCPUs (AMD EPYC), summing to 67 min.", "PBEsol+U single point, 3 runs (34 atoms, spin-polarised): from 11 s (30 k-points) to 34 s (108 k-points) on 16 vCPUs (AMD EPYC), summing to 58 s.", "PBEsol+U search for the lowest filling of the orbitals (34 atoms, 12 k-points, spin-polarised, light settings): 54 s on 4 vCPUs (AMD EPYC).", "PBEsol+U relaxation (34 atoms, 30 k-points, spin-polarised, 6 steps): 26 s on 16 vCPUs (AMD EPYC).", "PBEsol+U single point with band energies, 2 runs (34 atoms, 108 k-points, spin-polarised): 28 s (bands at 14 k-points) and 48 s (bands at 104 k-points) on 16 vCPUs (AMD EPYC).", "PBEsol+U DFPT permittivity and Born charges with their ground state (34 atoms, 30 k-points, further k-points of its own for the field's response, spin-polarised): 87 s on 16 vCPUs (AMD EPYC).", "phono3py and FourPhonon, phonon Boltzmann transport with three-phonon scattering and randomly sampled four-phonon processes, after a fit of force constants to given forces (34 atoms, 135 three-phonon q-points): 12 min on 16 vCPUs (AMD EPYC).", "Together these used 22 vCPU-hours."]}}